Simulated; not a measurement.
{"formula": "Y2RhZn6", "space_group": "P-3m1", "property": "electric field gradients and quadrupole couplings", "method": {"name": "r²SCAN", "program": "dft", "known_error": "In our tests on 74 crystals, 83 quadrupole couplings of various elements lay typically 10% from the measured ones, and within 25% four times in five, though small ones can be far off."}, "notes": ["The gradients are for atoms at rest. Vzz is the tensor's principal value of largest size. A coupling is the size of eQVzz/h, for the isotope's tabulated quadrupole moment Q (Stone, IAEA, INDC(NDS)-0833, 2021)."], "caution": "Some of these results are doubtful; see the notes after them.", "structure": {"cell": {"a": 5.599, "c": 5.761}, "sites": [["Y", "2d", "1/3", "2/3", 0.1473], ["Rh", "1a", 0, 0, 0], ["Zn", "6i", 0.176, 0.824, 0.6673]], "relaxed_in": "r²SCAN", "starting_structure": "a calculated one from the Alexandria database"}, "values": {"sites": {"Y": {"Vzz_1e21_V_per_m2": 2.63, "asymmetry": 0.0}, "Rh": {"Vzz_1e21_V_per_m2": 3.21, "asymmetry": 0.0}, "Zn": {"Vzz_1e21_V_per_m2": -3.22, "asymmetry": 0.13, "Vzz_axis": "at 17° to its shortest bond (to Rh)", "isotope": "67Zn", "quadrupole_coupling_size_MHz": 9.5, "highest_NQR_line_MHz": 2.84}}}, "ground_state": {"method": "r²SCAN", "program": "dft", "energy_above_hull_meV_per_atom": 57, "magnetic_order": "none"}, "notes_on_the_results": {"notes": ["Among the atoms of Zn, Vzz lies along 3 different directions.", "At Y and Rh, a coarser mesh of k-points may change the gradient by up to a quarter, or by 0.04 × 10²¹ V/m² where it is small."]}, "run_times": {"this_property": ["r²SCAN single point with electric field gradients, 2 runs (9 atoms): 10 s (1,617 k-points) and 19 s (3,150 k-points) on 16 vCPUs (AMD EPYC)."]}}